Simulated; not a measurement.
{"formula": "Au7Zn", "space_group": "Fm-3m", "property": "Mössbauer parameters", "of": {"nucleus": "197Au"}, "method": {"name": "r²SCAN", "program": "dft", "known_error": "Those of linear gold(I) were 11 to 38% too small, and those of square-planar gold(III) up to 1.9 mm/s off, most of all where the measured one is near zero."}, "notes": ["Spin–orbit coupling is left out, which can move the gradients at and beside Au. In our tests it moved some heavy elements' by next to nothing, and Bi's in Bi₂Se₃ by over half."], "structure": {"cell": {"a": 8.189}, "sites": [["Au", "4a", 0, 0, 0], ["Au", "24d", 0, 0.25, 0.25], ["Zn", "4b", 0.5, 0.5, 0.5]], "relaxed_in": "r²SCAN", "starting_structure": "a calculated one from the Alexandria database"}, "values": {"sites": {"Au1": {"isomer_shift_mm_per_s": null, "quadrupole_splitting_mm_per_s": 0}, "Au2": {"isomer_shift_mm_per_s": null, "quadrupole_splitting_mm_per_s": 0.93, "Vzz_1e21_V_per_m2": 8.71, "asymmetry": 0.14, "Vzz_axis": "along ⟨110⟩ (towards a neighbouring Zn)"}}}, "ground_state": {"method": "r²SCAN", "program": "dft", "energy_above_hull_meV_per_atom": 20, "magnetic_order": "none"}, "notes_on_the_results": {"notes": ["The parameters are for atoms at rest. Velocities are for the γ ray of 77.3 keV. The splitting has the sign of eQVzz, for the ground level's tabulated quadrupole moment Q of +547 mb (Stone, IAEA, INDC(NDS)-0833, 2021). A site's number counts its element's sites in the structure's order.", "At Au1 the isomer shift comes out as −1.10 mm/s.", "At Au2 the isomer shift comes out as −0.41 mm/s.", "By Löwdin's projections in the DFT code, Au1's d orbitals hold 9.78 electrons; Au2's d orbitals hold 9.78 electrons, and dxy + dx²−y² − (dxz + dyz)/2 − dz² is 0.00, with z along the axis of Vzz. These counts move charge from anions to cations, so they compare only between sites with like neighbours, and to about 0.03 electron. A positive imbalance makes Vzz more positive, but uneven p orbitals, which aren't counted, often outweigh it.", "The isomer shift is against a source in Pt, from the density at the nucleus by a straight line that is fitted to the measured shifts of 12 sites. It misses those by nearly a fifth of their range, so the shift isn't given as a value."]}, "run_times": {"this_property": ["r²SCAN single point with electric field gradients (8 atoms, 14×14×14 k-mesh): 45 s on 4 vCPUs (Intel Xeon).", "r²SCAN single point with electric field gradients on a coarser k-mesh as a check (8 atoms, 11×11×11 k-mesh): 9 s on 4 vCPUs (AMD EPYC).", "r²SCAN single point (8 atoms, 9×9×9 k-mesh): 12 s on 4 vCPUs (AMD EPYC).", "Together these used 4.4 vCPU-minutes."]}}